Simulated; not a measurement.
{"formula": "Cs2PaTeI5", "space_group": "I4mm", "property": "effective masses", "method": {"name": "r²SCAN+rVV10 without spin–orbit coupling or phonons, as the bare bands' conductivity masses, averaged over each edge's carriers at 300 K", "program": "The DFT code and BoltzTraP2 26.3.1"}, "notes": ["A carrier's mass is the harmonic mean over directions.", "The distance to the next band is the least at one k-point, among the states within 0.1 eV of the edge.", "A density-of-states mass gives the effective density of states at 300 K, and can lie under the conductivity mass where a band isn't parabolic.", "Spin–orbit coupling splits a degenerate valence top, and can make the holes' density-of-states mass lighter.", "Values are capped at 50 mₑ. A heavier mass is only rough, and the interpolation's noise can make it far too light.", "In reality an actinide's 5f bands are much changed by spin–orbit coupling and by correlation, which are left out, so the figures for any edge that is made of them are only a rough guide.", "Coordinates of k are in the reciprocal axes of the conventional cell.", "The remaining notes are on the crystal's structure and ground state.", "Few compounds of Pa have been made, so a missing competing phase is likelier than usual.", "Where empty 5f levels set the gap, that in r²SCAN+rVV10 can be far narrower than a hybrid functional's, and we haven't tested it against measurement.", "With spin–orbit coupling a gap in r²SCAN+rVV10 is usually too narrow, so it needn't be nearer the real one than the gap without."], "caution": "Some of these results are doubtful; see the notes after them.", "structure": {"cell": {"a": 8.269, "c": 11.866}, "sites": [["Cs", "4b", 0, 0.5, 0], ["Pa", "2a", 0, 0, 0.2381], ["Te", "2a", 0, 0, 0.002], ["I", "2a", 0, 0, 0.4944], ["I", "8c", 0.2551, 0.2551, 0.251]], "relaxed_in": "r²SCAN+rVV10", "starting_structure": "a calculated one from the Alexandria database"}, "values": {"electron_mass_mₑ": "over 50", "electron_masses_by_direction_mₑ": {"in the ab plane": "over 50", "along c": "over 50"}, "electron_density_of_states_mass_mₑ": 26, "effective_density_of_conduction_states_at_300_K_per_cm3": 3.4e+21, "conduction_bottom_at": "Γ", "distance_to_the_next_conduction_band_eV": 0.1, "hole_mass_mₑ": 1.3, "hole_masses_by_direction_mₑ": {"in the ab plane": 2.0, "along c": 0.8}, "hole_density_of_states_mass_mₑ": 2.6, "effective_density_of_valence_states_at_300_K_per_cm3": 1.1e+20, "valence_top_at": "Γ", "distance_to_the_next_valence_band_eV": 0.0}, "ground_state": {"method": "r²SCAN+rVV10", "program": "dft", "energy_above_hull_meV_per_atom": 48, "magnetic_order": "none"}, "notes_on_the_results": {"notes": ["Electrons, whose edge lies at Γ: 370 mₑ in the ab plane and 2000 along c, with a harmonic mean of 510. Their density-of-states mass, with all bands and valleys, is 26.2 mₑ. At the edge's own wavevector, the next band lies 0.23 eV higher. Among the states within 0.1 eV of the edge, that vertical distance falls to about 0.10 eV.", "Two bands meet at the valence top, to within 5 meV.", "HSE06 puts the conduction bottom at zone-boundary point k = (0.5, 0, 0.5), so the electrons' masses may differ from these.", "With spin–orbit coupling the conduction bottom is at a point near k = (0.42, 0.42, 0), so the electrons' masses may differ from these."], "on_the_method": {"known_error": "We have no test on bands as narrow as its electrons', whose masses depend strongly on the functional, and whose real carriers often hop as small polarons."}}, "run_times": {"this_property": ["r²SCAN+rVV10 single point with band energies, 2 runs (9 atoms, 3×3×3 k-mesh): 28 s (bands at 1 k-point) and 49 s (bands at 18 k-points) on 4 vCPUs (Intel Xeon).", "r²SCAN+rVV10 single point with band energies, 4 runs (9 atoms, 3×3×3 k-mesh): from 26 s (bands at 109 k-points) to 53 s (bands at 320 k-points) on 16 vCPUs (Intel Xeon), summing to 2.5 min.", "BoltzTraP2, band interpolation and Boltzmann transport (9 atoms, 10 bands, 282 irreducible k-points): 4 s on 4 vCPUs (AMD EPYC).", "Together these used 46 vCPU-minutes."]}}